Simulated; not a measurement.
{"formula": "Li2TaNbO6", "space_group": "R3", "property": "thermal expansion", "method": {"name": "the quasi-harmonic approximation to first order (Grüneisen's relation), by finite displacements in r²SCAN", "program": "The DFT code for the forces and stresses, with our own scripts for the phonons and their sums", "known_error": "In our test of r²SCAN on 31 insulators without moments, mostly simple and all bonded in three dimensions, the mean coefficient near 300 K was typically 9% from the measured one, and nine in ten were within 20%, while the seven whose axes were compared, all uniaxial, were typically 1 × 10⁻⁶/K off along an axis and 4 at worst, which a crystal that expands more may exceed."}, "notes": ["The phonons are frozen waves at 2 special wavevectors, in supercells of up to 40 atoms, with the crystal pulled and pushed by up to 0.8%.", "The modes and the stiffness are kept as at 0 K, so above 300 K a real crystal's coefficient usually rises further than these do.", "The full quasi-harmonic approximation, which lets the crystal soften as it swells, tends to overshoot in insulators. Here the full approximation takes each frequency as a straight line in the strain. In our test on seven cubic crystals, a fifth to a third of its rise over the first-order value came from that simplification.", "The listed modes are at the volume of 0 K, and their Grüneisen parameters are for pressure from all sides. A single mode's is less sure than a group's, above all at a low frequency.", "Left out are defects, melting and other changes of phase, and any anharmonicity beyond the modes' shift with strain.", "A mean coefficient is over the directions, and at one temperature unless a range is named. The bulk moduli are Reuss's bound. Those at 0 and 300 K are the static lattice's at those temperatures' volumes, so they have only the softening that comes from swelling. The modes are grouped by frequency, and their Grüneisen parameters are weighted by heat capacity. Those, the thermal pressures and any compliances are at the volume of 0 K with zero-point motion, and the mean coefficient is the thermal pressure over three times the modulus there.", "Wavevectors q are in the reciprocal axes of the conventional cell.", "The values leave out spin–orbit coupling.", "The remaining notes are on the crystal's structure and ground state.", "In a wide-gap oxide of Ti, V, Nb, Ta, Mo or W, the gap in r²SCAN is typically 0 to 15% below the measured edge of absorption, by our tests."], "caution": "Some of these results are doubtful; see the notes after them.", "structure": {"cell": {"a": 5.136, "c": 13.84}, "sites": [["Li", "3a", 0, 0, 0], ["Li", "3a", 0, 0, 0.4965], ["Ta", "3a", 0, 0, 0.7152], ["Nb", "3a", 0, 0, 0.2159], ["O", "9b", 0.0456, 0.3437, 0.7814], ["O", "9b", 0.0466, 0.7029, 0.2817]], "relaxed_in": "r²SCAN", "starting_structure": "an ordered model of a disordered alloy, made by putting other elements into a structure from the Materials Project or the Crystallography Open Database and relaxing it with the learned potential PET-OMat"}, "values": {"mean_linear_expansion_at_300_K_1e-6_per_K": 12.2, "expansion_by_axis_at_300_K_1e-6_per_K": {"a": 16.1, "b": 16.1, "c": 4.3}, "thermal_pressure_by_axis_at_300_K_MPa_per_K": {"a": 4.6, "b": 4.6, "c": 3.4}, "compliances_at_0_K_per_TPa": {"S11 + S12": 4.39, "S13": -1.24, "S33": 4.63}, "mean_linear_expansion_by_temperature_1e-6_per_K": {"100 K": 4.1, "200 K": 9.7, "300 K": 12.2, "400 K": 13.3, "500 K": 13.9, "700 K": 14.5, "1000 K": 14.9, "1300 K": null}, "mean_linear_expansion_from_300_to_1000_K_1e-6_per_K": 14.2, "fully_quasi_harmonic_expansion_at_300_K_1e-6_per_K": 13.0, "mean_gruneisen_parameter_at_300_K": 1.46, "mean_frequency_by_third_of_the_modes_cm-1": {"lowest": 178, "middle": 335, "highest": 595}, "gruneisen_parameter_by_third_of_the_modes": {"lowest": 1.2, "middle": 2.2, "highest": 0.8}, "part_of_mean_expansion_by_third_of_the_modes_1e-6_per_K": {"lowest": 4.1, "middle": 6.5, "highest": 1.6}, "thermal_pressure_at_300_K_MPa_per_K": 4.3, "zero_point_swelling_percent_of_volume": 1.08, "volume_at_300_K_Å3_per_atom": 10.72, "density_at_300_K_g_per_cm3": 5.95, "static_bulk_modulus_GPa": 124, "bulk_modulus_at_0_K_GPa": 118, "bulk_modulus_at_300_K_GPa": 115, "heat_capacity_at_constant_pressure_at_300_K_J_per_K_mol_atoms": 19.3, "specific_heat_at_300_K_J_per_g_K": 0.503, "calculated_wavevectors": [{"at": "q = (0, 0, 3/4)", "percent_of_zone": 25.0, "modes_as_cm-1_and_gruneisen_parameter": [[63, 2.1], [66, 1.9], [111, 0.7], [155, 1.0], [159, 0.8], [191, 1.27], [216, 1.0], [230, 1.21], [253, 1.42], [258, 2.87], [259, 1.64], [292, 1.9], [324, 2.51], [329, 1.91], [337, 1.59], [352, 3.42], [359, 2.58], [365, 3.16], [366, 3.45], [371, 1.55], [432, 0.82], [433, 0.51], [433, 0.77], [463, 0.7], [585, 0.76], [589, 0.74], [647, 0.64], [649, 0.63], [854, 0.49], [892, 0.45]]}, {"at": "q = (0, 1/2, 1/4)", "percent_of_zone": 75.0, "modes_as_cm-1_and_gruneisen_parameter": [[100, 0.8], [105, 0.4], [119, 0.4], [158, 1.0], [178, 0.5], [185, 0.94], [220, 1.61], [238, 1.32], [249, 2.57], [253, 2.07], [275, 1.31], [283, 1.15], [311, 2.81], [315, 2.7], [334, 2.72], [339, 2.26], [357, 2.51], [367, 2.37], [376, 1.62], [388, 1.89], [403, 1.13], [414, 1.18], [452, 0.91], [469, 1.11], [583, 0.81], [595, 0.56], [620, 0.41], [669, 0.58], [858, 0.47], [876, 0.45]]}]}, "ground_state": {"method": "r²SCAN", "program": "dft", "energy_above_hull_meV_per_atom": 2, "magnetic_order": "none"}, "notes_on_the_results": {"notes": ["As a check, a set that samples the zone more coarsely (one special wavevector, in a supercell of 20 atoms) gives a mean coefficient of 12.4 × 10⁻⁶/K and a mean Grüneisen parameter of 1.49. Along an axis the two sets' coefficients differ by up to 0.6 × 10⁻⁶/K. Both sets were chosen by the learned potentials PET-OMAD and PET-MAD, which give 12.7 and 13.6 × 10⁻⁶/K for the mean coefficient, on structures that the potentials relaxed and DFT didn't.", "By 1300 K its length along an axis has changed by over 1.7%, beyond which this first-order theory isn't trusted. At face value, and if the crystal stays solid, its mean coefficient is 15.0 × 10⁻⁶/K at 1300 K, which isn't counted as a result.", "In the coarser set of wavevectors, the Grüneisen parameters of the groups of modes differ by up to 0.08, and their mean frequencies by up to 1%.", "No mode at these wavevectors has a negative Grüneisen parameter.", "In DFT the crystal has no imaginary mode at the wavevectors that were calculated for these numbers, near the volume that zero-point motion gives it. It is stable throughout the zone in the learned potentials PET-OMAD, PET-MAD and PET-OMat, on structures that the potentials relaxed and DFT didn't.", "A separate calculation of its harmonic spectrum, by frozen waves, found no imaginary mode at its own wavevectors."]}, "run_times": {"this_property": ["The learned potential PET-OMAD, relaxation, and quasi-harmonic phonons in supercells (10-atom unit cell): 57 s on 4 vCPUs (AMD EPYC).", "The learned potential PET-MAD, relaxation, and quasi-harmonic phonons in supercells (10-atom unit cell): 72 s on 4 vCPUs (AMD EPYC).", "The learned potential PET-OMat, relaxation, and quasi-harmonic phonons in supercells (10-atom unit cell): 62 s on 4 vCPUs (Intel Xeon).", "r²SCAN single point, 152 runs: from 7 s (10 atoms, 6×6×6 k-mesh) to 52 s (20 atoms, 60 k-points) on 4 vCPUs, summing to 59 min.", "r²SCAN single point, 160 runs (40 atoms): from 9 s (24 k-points) to 27 s (30 k-points) on 16 vCPUs (AMD EPYC), summing to 41 min.", "Together these used 15 vCPU-hours."]}}